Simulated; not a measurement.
{"formula": "Ba4BiBr3", "space_group": "Cmmm", "property": "relaxed structure and formation energy", "method": {"name": "r²SCAN+rVV10", "program": "dft"}, "notes": ["A learned potential took the relaxation's first steps, and DFT finished it. No distortion of lower symmetry was looked for, except any that an order of spins or orbitals brings, so the crystal may be unstable against one.", "The values with spin–orbit coupling rest on a further run, with no atom moved. All the others leave it out.", "The hull is built from a list of measured and predicted phases of these elements, in the same method. Most of those were relaxed by a learned potential and then loosely by DFT, which in a few left the potential's cell as it was.", "Without spin–orbit coupling, which lowers free atoms of Tl, Pb, Bi and Po, the cohesive energy is too high.", "The states at the Fermi level are averaged over about 0.1 eV.", "A label such as Ba1 counts that element's sites, in the structure's order.", "The formation energy is relative to bcc Ba, rhombohedral Bi and solid Br₂.", "Our list of phases has no other structure of this formula, so none was compared."], "values": {"formation_energy_eV_per_atom": -1.789, "energy_above_hull_meV_per_atom": 47, "cohesive_energy_eV_per_atom": 3.78, "band_gap_eV": 0.0, "states_at_fermi_level_per_eV_per_atom": 0.49, "unenhanced_sommerfeld_coefficient_mJ_per_K2_per_mol_of_atoms": 1.16, "density_g_per_cm3": 5.39, "volume_Å3_per_atom": 38.46, "magnetic_order": "none", "formation_energy_with_spin_orbit_eV_per_atom": -1.783, "band_gap_with_spin_orbit_eV": 0.0, "states_at_fermi_level_with_spin_orbit_per_eV_per_atom": 0.49, "dimensions_of_bonding": 3, "is_polar": false, "nearest_neighbours_Å": {"Ba–Br": 3.35, "Ba–Bi": 3.38}, "neighbours": {"Ba1": "4 Br at 3.37 Å and 2 Bi at 3.39 Å [BaBr₄, with angles of 90, 93 and 179°]", "Ba2": "5 Br (1 at 3.35 and 4 at 3.38 Å) and 1 Bi at 3.38 Å", "Bi": "6 Ba (2 at 3.38 and 4 at 3.39 Å) [octahedron]", "Br1": "6 Ba (2 at 3.35 and 4 at 3.37 Å)", "Br2": "6 Ba (2 at 3.37 and 4 at 3.38 Å)"}, "lowest_mixture_of_other_formulas": [{"formula": "BaBr2", "space_group": "Pnma", "share_of_atoms": 0.5, "formation_energy_eV_per_atom": -2.556, "structure_is_from": "the Materials Project"}, {"formula": "Ba5Bi3Br", "space_group": "P6_3/mcm", "share_of_atoms": 0.375, "formation_energy_eV_per_atom": -1.485, "structure_is_from": "our own calculations"}, {"formula": "Ba", "share_of_atoms": 0.125}], "energy_above_that_mixture_meV_per_atom": 47}, "structure": {"cell": {"a": 9.346, "b": 13.469, "c": 4.888}, "sites": [["Ba", "4g", 0.248, 0, 0], ["Ba", "4j", 0, 0.2489, 0.5], ["Bi", "2c", 0.5, 0, 0.5], ["Br", "2d", 0, 0, 0.5], ["Br", "4e", 0.25, 0.25, 0]], "relaxed_in": "r²SCAN+rVV10", "before_relaxation": {"source": "a calculated one from the Alexandria database", "space_group": "Cmmm", "cell": {"a": 9.589, "b": 13.758, "c": 4.971}, "sites": [["Ba", "4g", 0.2516, 0, 0], ["Ba", "4j", 0, 0.251, 0.5], ["Bi", "2c", 0.5, 0, 0.5], ["Br", "2d", 0, 0, 0.5], ["Br", "4e", 0.25, 0.25, 0]]}}, "notes_on_the_results": {"notes": ["Through its 4 Br, Ba1 shares edges with 5 Ba, and corners with 10 Ba (Ba–Br–Ba 90 to 180°). Through its 5 Br, Ba2 shares edges with 8 Ba, and corners with 9 Ba (Ba–Br–Ba 90 to 180°). That count leaves out Bi.", "The relaxed crystal is itself among the listed phases, one from Alexandria.", "No lower state came from starting with parallel or opposed spins."], "on_the_method": {"known_error": "On compounds with a large volume per atom in our tests, it missed measured formation enthalpies by 0.06 eV per atom and volumes by 1.7% on average. Its competing phases and elements may have used any of our builds. Put on one zero, their energies agreed within 0.13 meV per atom in nine of ten, but about one magnetic run in fifty ended in another state."}}, "run_times": {"relaxation_and_ground_state": ["The learned potential PET-MAD, first guess at the structure, which DFT may not use (8 atoms): 11 s on 4 vCPUs (Intel Xeon).", "r²SCAN+rVV10 single point, 6 runs (8 atoms): from 9 s (120 k-points, light settings) to 27 s (120 k-points, spin-polarised, light settings) on 4 vCPUs, summing to 1.7 min.", "r²SCAN+rVV10 single point, 4 runs (spin-polarised, light settings): from 12 s (16 atoms, 4×4×4 k-mesh) to 17 s (8 atoms, 120 k-points) on 16 vCPUs (AMD EPYC), summing to 56 s.", "r²SCAN+rVV10 relaxation, 2 runs (8 atoms): 10 s (120 k-points, 6 steps) and 13 s (288 k-points, 5 steps) on 16 vCPUs (AMD EPYC).", "r²SCAN+rVV10 single point with band energies (8 atoms, 144 k-points, bands at 142 k-points): 12 s on 16 vCPUs (AMD EPYC).", "r²SCAN+rVV10 single point with density of states (8 atoms, 54 k-points, 432-point k-mesh for the density of states): 9 s on 16 vCPUs (AMD EPYC).", "r²SCAN+rVV10+SOC single point with density of states (8 atoms, 54 k-points, 432-point k-mesh for the density of states): 19 s on 16 vCPUs (AMD EPYC).", "Together these used 39 vCPU-minutes."]}}